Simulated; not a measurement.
{"material": "amorphous Fe₆₆B₁₃Co₁₁Mo₁₀", "nominal_atomic_percent": {"B": 13.0, "Co": 11.0, "Fe": 66.0, "Mo": 10.0}, "how_its_cells_were_made": "The learned potential PET-OMat-S 1.0 cooled 4 melts of about 100 atoms (starting temperature 2900 to 3500 K) at 79 to 97 K/ps, with its pressure corrected to DFT's, to 45% of their starting temperature, and then to 300 K in a few ps. VASP, in r²SCAN at one k-point, with collinear spin from a ferromagnetic start, then relaxed each glass's atoms and volume at 0 K. So fast a quench leaves more disorder than a real glass has, and the composition may really crystallise or unmix.", "cell": "Number 1 of 4. One cell's values scatter about the glass's.", "atoms_in_the_cell": {"B": 13, "Co": 11, "Fe": 66, "Mo": 10}, "structure": {"method": "A learned potential's quench, relaxed in r²SCAN by VASP.", "cubic_cell_side_angstrom": 10.445, "positions_angstrom": {"B": [[1.77, 6.15, 6.09], [9.82, 5.09, 3.19], [6.34, 3.16, 2.43], [6.93, 9.67, 7.66], [3.05, 7.43, 0.66], [4.7, 4.38, 4.91], [7.77, 4.17, 6.03], [9.39, 4.38, 7.08], [10.26, 9.99, 1.72], [3.04, 4.02, 10.04], [7.49, 6.68, 7.97], [0.06, 9.99, 5.75], [8.85, 2.11, 9.71]], "Co": [[9.42, 4.1, 4.94], [4.87, 4.43, 8.51], [2.0, 1.67, 6.93], [1.04, 4.6, 9.98], [9.28, 6.54, 9.56], [5.17, 6.8, 0.17], [1.73, 2.25, 9.56], [7.25, 4.72, 7.81], [0.32, 3.14, 8.04], [2.4, 3.32, 1.42], [4.42, 7.96, 2.12]], "Fe": [[4.64, 6.22, 3.85], [6.69, 4.21, 4.22], [6.91, 8.01, 6.4], [6.81, 8.24, 9.19], [1.04, 8.46, 8.87], [1.04, 6.8, 0.24], [3.03, 9.57, 3.47], [2.55, 7.54, 4.87], [4.71, 8.14, 5.33], [2.21, 9.75, 6.18], [5.48, 2.11, 4.23], [2.1, 7.19, 2.6], [9.97, 7.27, 2.28], [0.33, 6.31, 4.5], [7.64, 3.19, 0.73], [3.84, 10.19, 1.06], [7.34, 1.25, 2.92], [3.19, 2.89, 5.29], [1.59, 0.98, 4.41], [8.38, 9.26, 2.63], [3.99, 8.51, 9.67], [0.2, 0.18, 7.8], [2.55, 5.09, 4.16], [3.39, 5.53, 1.39], [7.03, 5.59, 9.89], [0.59, 7.95, 6.34], [4.31, 3.79, 2.95], [6.33, 1.11, 7.01], [7.86, 2.15, 5.1], [8.58, 0.02, 6.59], [5.54, 0.27, 9.42], [5.68, 1.51, 1.29], [9.15, 0.28, 4.39], [7.65, 7.3, 1.16], [1.71, 0.96, 1.53], [3.52, 1.5, 2.93], [8.09, 0.25, 9.04], [6.16, 5.81, 5.94], [10.34, 1.88, 5.78], [8.89, 6.19, 6.39], [3.82, 1.9, 10.39], [9.05, 5.26, 1.16], [2.67, 3.88, 7.96], [5.31, 10.13, 3.13], [1.59, 9.04, 0.96], [8.42, 0.82, 0.85], [6.52, 7.89, 3.55], [8.16, 6.15, 3.8], [2.85, 7.61, 7.39], [6.51, 2.54, 9.13], [0.98, 5.11, 2.02], [9.99, 1.41, 2.59], [3.72, 5.5, 6.39], [4.16, 1.83, 7.79], [9.04, 4.19, 9.32], [8.92, 8.3, 4.97], [0.14, 0.6, 10.18], [4.06, 0.54, 5.38], [1.08, 4.19, 6.06], [3.07, 6.09, 9.33], [10.29, 2.95, 0.78], [8.6, 3.47, 2.83], [5.23, 6.79, 7.99], [5.67, 3.36, 6.53], [0.62, 5.93, 7.9], [0.98, 3.2, 3.5]], "Mo": [[9.03, 8.38, 7.82], [8.47, 2.39, 7.47], [9.32, 8.85, 0.06], [4.73, 9.48, 7.37], [2.66, 10.42, 9.03], [6.41, 9.43, 0.95], [6.68, 10.1, 5.04], [6.35, 5.43, 2.06], [0.6, 9.12, 3.69], [5.15, 3.97, 0.49]]}}, "density": {"method": "The volume that VASP's r²SCAN gave after the learned potential's quench.", "known_error": "Against 31 measured amorphous metals it was 3% high on average, and its root-mean-square error in a change was 9%.", "g_per_cm3": 7.92}}